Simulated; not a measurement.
{"formula": "Ti4Ni2In5", "space_group": "P2/m", "property": "orbital make-up of the electronic states", "method": {"name": "r²SCAN, with Löwdin's projections of the states", "program": "our DFT code", "known_error": "In our tests on 61 crystals, our DFT code and VASP agreed within 0.05 eV on a centre and 1 point on a share nine times in ten, but another choice of orbitals often changes a share by 10 to 60% of itself, and typically moves a centre by 0.1 eV, or by 0.3 for an early metal's d and 0.7 for a metal's p."}, "notes": ["Our DFT code projects the states on free atoms' orbitals, made orthogonal by Löwdin's method, and our own script averages over energy, so counts and shares are approximate.", "A shell's centre is the mean energy of the middle 80% of its filled states, over all its element's atoms, and its marks are the means around their 10% and 90% points. Its count includes its share of the bonds, so a formally empty shell has one too.", "Energies are from the Fermi level, and states are counted down to −12 eV, or −17 for Ti 3d, In 5s and In 5p. A shell may have gaps between its marks, so its centre is a mean and needn't be a level. Weight in a distant band can pull a mark far out, and the centre too.", "Densities of states are of both spins, and are converged to about 5%, except beside narrow peaks and in dips. Those at the Fermi level are averaged over about 0.1 eV, so beside a steep edge they take in its tail.", "The rest of the states lies in shells that aren't named, such as most elements' outer s, or in no orbital, as between the atoms. Most metals' empty p shells aren't projected on, so their neighbours' counts and shares take in part of that weight.", "These states are calculated without spin–orbit coupling, which would split In 5p.", "The remaining notes are on the crystal's structure and ground state.", "r²SCAN can give a metal moments that are too large, or that the real one lacks, and can choose the wrong order."], "caution": "The crystal's structure or ground state is in some doubt; see the notes after the results.", "values": {"filled_shells": {"Ti 3d": {"electrons_per_atom": 2.9, "centre_eV": -1.79, "lower_mark_eV": -4.3, "upper_mark_eV": -0.3}, "Ni 3d": {"electrons_per_atom": 8.8, "centre_eV": -2.6, "lower_mark_eV": -3.6, "upper_mark_eV": -1.3}, "In 5s": {"electrons_per_atom": 1.1, "centre_eV": -6.1, "lower_mark_eV": -9.0, "upper_mark_eV": -2.4}, "In 5p": {"electrons_per_atom": 2.3, "centre_eV": -3.26, "lower_mark_eV": -7.4, "upper_mark_eV": -0.8}}, "states_at_the_fermi_level_per_eV_per_atom": 0.37, "mean_states_per_eV_per_atom_in_ranges_from_the_fermi_level": {"−1.5 to 0 eV": 0.68, "−0.3 to 0 eV": 0.55, "0 to 0.3 eV": 0.53, "0 to 1.5 eV": 1.02}, "shares_at_the_fermi_level_percent": {"Ti 3d": 64, "Ni 3d": 15, "In 5p": 14, "In 5s": 1, "the rest": 6}, "states_at_the_fermi_level_per_eV_per_atom_of_its_element": {"Ti 3d": 0.65, "Ni 3d": 0.31, "In 5s": 0.012, "In 5p": 0.11}}, "structure": {"cell": {"a": 7.276, "b": 3.08, "c": 8.872, "beta": 94.72}, "sites": [["Ti", "2m", 0.302, 0, 0.562], ["Ti", "2m", 0.307, 0, 0.1557], ["Ni", "2n", 0.4251, 0.5, 0.372], ["In", "1b", 0, 0.5, 0], ["In", "2n", 0.0397, 0.5, 0.3361], ["In", "2n", 0.3504, 0.5, 0.8583]], "relaxed_in": "r²SCAN", "starting_structure": "a calculated one, made by putting other elements into a structure from the Materials Project or the Crystallography Open Database and relaxing it with the learned potential PET-OMat"}, "ground_state": {"method": "r²SCAN", "program": "our DFT code", "energy_above_hull_meV_per_atom": 19, "magnetic_order": "ferrimagnetic"}, "notes_on_the_results": {"notes": ["Within 1.5 eV of the Fermi level the density of states, per eV and atom and averaged over about 0.1 eV, is highest (1.56) at +1.10 eV. Within 1.5 eV of the Fermi level it is lowest (0.36) at +0.05 eV.", "The remaining notes are on the crystal's structure and ground state.", "In its magnetic order, a distortion shifts atoms by up to 0.02 Å, which is averaged out in the structure that is given."]}, "run_times": {"this_property": ["Our DFT code, r²SCAN single point with density of states (11 atoms, 240 k-points, 1,512-point k-mesh for the density of states, spin-polarised): 3.0 min on 16 vCPUs (AMD EPYC)."]}}